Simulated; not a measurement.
{"formula": "Co3Pd", "space_group": "P-6m2", "property": "relaxed structure and formation energy", "method": {"name": "r²SCAN", "program": "dft", "known_error": "On magnetic metals in our tests, it missed measured formation enthalpies by 0.08 eV per atom and volumes by 2% on average. Its competing phases and elements may have used any of our builds. Put on one zero, their energies agreed within 0.13 meV per atom in nine of ten, but about one magnetic run in fifty ended in another state."}, "notes": ["A learned potential took the relaxation's first steps, and DFT finished it. No distortion of lower symmetry was looked for, except any that an order of spins or orbitals brings, so the crystal may be unstable against one.", "The hull is built from a list of measured and predicted phases of these elements, in the same method. Most of those were relaxed by a learned potential and then loosely by DFT, which in a few left the potential's cell as it was.", "In our tests the cohesive energies of 22 transition metals missed by 0.4 eV per atom on average, and a compound carries its elements' errors in proportion.", "The states at the Fermi level are averaged over about 0.1 eV.", "A label such as Co1 counts that element's sites, in the structure's order.", "The formation energy is relative to ferromagnetic fcc Co (lower in r²SCAN than its usual form) and fcc Pd (ferromagnetic in r²SCAN, unlike the real metal; the moments lower that metal by about 10 meV per Pd atom).", "r²SCAN puts the magnetic metals Cr, Fe and Co too low in energy beside many of their compounds, so one that has been made can seem unstable, most of all where that element is among its competing phases. In our tests, the formation energies of CoSb, Co₂P, Zr₂Co, HfCo₂, FeGe, FeSi and Cr₃Si lay about 0.1 to 0.2 eV per atom above measured ones, but those of Pt's alloys with Cr or Fe (CrPt₃, FePt, FePt₃ and Fe₃Pt) lay about as far below.", "r²SCAN can give a metal moments that are too large, or that the real one lacks, and can choose the wrong order."], "values": {"formation_energy_eV_per_atom": 0.082, "energy_above_hull_meV_per_atom": 91, "cohesive_energy_eV_per_atom": 4.49, "band_gap_eV": 0.0, "states_at_fermi_level_per_eV_per_atom": 0.81, "unenhanced_sommerfeld_coefficient_mJ_per_K2_per_mol_of_atoms": 1.91, "density_g_per_cm3": 9.83, "volume_Å3_per_atom": 11.96, "magnetic_order": "ferromagnetic", "kind_of_order_is_decided_in_this_method": true, "net_moment_μB_per_formula_unit": 5.87, "dimensions_of_bonding": 3, "is_polar": false, "nearest_neighbours_Å": {"Co–Co": 2.44, "Pd–Pd": 2.59}, "neighbours": {"Co1": "12 Co (6 at 2.44 and 6 at 2.59 Å) [anticuboctahedron]", "Co2": "9 Co (3 at 2.44 and 6 at 2.59 Å) and 3 Pd at 2.65 Å [anticuboctahedron]", "Pd": "6 Pd at 2.59 Å and 6 Co at 2.65 Å [anticuboctahedron]"}, "lowest_mixture_of_other_formulas": [{"formula": "Co", "share_of_atoms": 0.625}, {"formula": "CoPd2", "space_group": "I4/mmm", "share_of_atoms": 0.375, "formation_energy_eV_per_atom": -0.025, "structure_is_from": "Alexandria"}], "energy_above_that_mixture_meV_per_atom": 91}, "structure": {"cell": {"a": 2.592, "c": 8.221}, "sites": [["Co", "1a", 0, 0, 0], ["Co", "2h", "1/3", "2/3", 0.2344], ["Pd", "1b", 0, 0, 0.5]], "relaxed_in": "r²SCAN", "before_relaxation": {"source": "a guess, made by putting other elements into another crystal's structure, and relaxing or resizing it with learned potentials", "space_group": "P-6m2", "cell": {"a": 2.594, "c": 8.218}, "sites": [["Co", "1a", 0, 0, 0], ["Co", "2h", "1/3", "2/3", 0.2338], ["Pd", "1b", 0, 0, 0.5]]}}, "notes_on_the_results": {"notes": ["Another structure of this formula, one built by analogy with a form of Co₃Pt, in space group P6_3/mmc, lies 67 meV per atom below the crystal. That structure has a formation energy of 0.015 eV per atom and 11.9 Å³ per atom, and is listed with 8 atoms in its primitive cell. On its own mesh of k-points, that structure's gap is zero in r²SCAN.", "The relaxed crystal is itself among the listed phases, one built by analogy with a form of Co₃Ni."]}, "run_times": {"relaxation_and_ground_state": ["The learned potential PET-OMat, first guess at the structure, which DFT may not use (4 atoms): 7 s on 4 vCPUs (AMD EPYC).", "r²SCAN single point, 14 runs: from 11 s (4 atoms, 980 k-points, light settings) to 92 s (8 atoms, 588 k-points, spin-polarised, light settings) on 4 vCPUs (Intel Xeon), summing to 6.8 min.", "r²SCAN single point (16 atoms, 240 k-points, spin-polarised, light settings): 32 s on 16 vCPUs (Intel Xeon).", "r²SCAN relaxation (4 atoms, 980 k-points, spin-polarised, 6 steps): 35 s on 4 vCPUs (Intel Xeon).", "r²SCAN relaxation, 3 runs (spin-polarised): from 23 s (8 atoms, 588 k-points, 5 steps) to 86 s (4 atoms, 5,408 k-points, 8 steps) on 16 vCPUs, summing to 2.4 min.", "r²SCAN single point with band energies (4 atoms, 5,408 k-points, bands at 345 k-points, spin-polarised): 19 s on 16 vCPUs (Intel Xeon).", "Together these used 82 vCPU-minutes."]}}